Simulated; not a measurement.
{"formula": "Th2H2TeS2", "space_group": "R-3m", "property": "Bader charges", "method": {"name": "r²SCAN+rVV10, with Bader's analysis of the density", "program": "our DFT code", "known_error": "In our tests on over 100 crystals, our DFT code's and VASP's mean charges of an element differed by 0.01 e in the median, and by about 0.3 e at most, in perchlorates, where our DFT code's match a calculation with all the electrons."}, "notes": ["A Bader charge is not an oxidation state: in a salt it's usually smaller, and in an alloy it also counts how the atoms share the space.", "Our own script averages the atoms' charges, and gives any maximum of the density on a bond between two like atoms of a non-metal or metalloid to those atoms.", "The values leave out spin–orbit coupling.", "The remaining notes are on the crystal's structure and ground state.", "The gap in r²SCAN+rVV10 is typically 20 to 30% too narrow, by our tests.", "With spin–orbit coupling a gap in r²SCAN+rVV10 is usually too narrow, so it needn't be nearer the real one than the gap without."], "structure": {"cell": {"a": 4.079, "c": 31.598}, "sites": [["Th", "6c", 0, 0, 0.2595], ["H", "6c", 0, 0, 0.3995], ["Te", "3a", 0, 0, 0], ["S", "6c", 0, 0, 0.1202]], "relaxed_in": "r²SCAN+rVV10", "starting_structure": "a calculated one from the Alexandria database"}, "values": {"mean_charges_e": {"Th": 2.25, "H": -0.6, "Te": -1.05, "S": -1.12}, "mean_basin_volumes_Å3": {"Th": 20.5, "H": 7.5, "Te": 34.2, "S": 30.7}}, "ground_state": {"method": "r²SCAN+rVV10", "program": "our DFT code", "energy_above_hull_meV_per_atom": 47, "magnetic_order": "none"}, "run_times": {"this_property": ["Our DFT code, r²SCAN+rVV10 single point with Bader charges (7 atoms, 338 k-points): 20 s on 4 vCPUs (Intel Xeon)."]}}